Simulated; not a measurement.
{"material": "amorphous SiO₂/largely crystalline HfO₂ with an oxide layer of 50% Mg and 50% Rb", "family": "dipole layers between amorphous silica and largely crystalline hafnia", "design": {"dopant": "Rb", "codopant": "Mg", "share": 50}, "added_cations_1e14_per_cm2": {"Mg": 3.63, "Rb": 3.63}, "method": "Learned potentials made this structure. NEP89 quenched the two films, and PET-MAD relaxed them, and then, with every mass set to 25 u, melted the middle of the stack at 5000 K, held it at 3200 K for 4.5 ps, cooled it to 1400 K in 9 ps and then to 100 K, and relaxed it. r²SCAN at 500 eV (PAW, Γ point, dipole correction) then relaxed it for up to 12 steps, towards 0.12 eV/Å. Atoms tagged 0 stayed where the potentials put them, and those tagged 2 moved as one body. The undoped stacks' and crystalline oxides' values were calculated beforehand in the DFT code, with the same PAW files. A threshold shift is the vacuum step of a blank, which is the same stack with a layer of HfO₂, less this stack's.", "check_against_measurements": "This method missed its check: for six elements, differences between mean shifts were 0.32 V off, where 0.25 was allowed and predicting no change gives 0.44. That supports a large change's direction, and not its size. The other quantities are unchecked. No measured shift was compared for Rb.", "limits": "There is no silicon channel, gate metal or fixed charge, and the layer was put at the interface by hand. The potentials have no explicit long-range electrostatics. PET-MAD's energies favour large dipoles more than r²SCAN's do, so it probably exaggerates differences between layers. The slab's free faces can set its gap. The melt's height is fixed by an assumed volume for each oxide, which the added thickness mostly repeats.", "note": "This is one small glass. Its step scatters from glass to glass by 0.6 to 1.2 V, depending on the layer, so only the mean of many is a prediction. A state's shares are as the DFT code divides it among the atoms, and another division would give other shares.", "zero_of_the_shifts": "The blank only adds HfO₂ to HfO₂, which should shift nothing, yet its vacuum step lies 0.26 ± 0.05 V from that of the stack with no layer, for an unknown cause. So the zero of these shifts is unsure by about that much, and those from the blank were mostly more negative than the measured ones.", "threshold_shift_of_all_cells_V": {"mean": -1.329, "standard_error": 0.092, "cells": 126, "mean_from_the_stack_with_no_layer": -1.071}, "r2SCAN": {"vacuum_step_hafnia_less_silica_eV": 0.19, "slab_gap_eV": 3.801, "highest_filled_state_shares": {"Si": 0.01, "O": 0.94, "Hf": 0.04, "Rb": 0.0, "Mg": 0.01}, "lowest_empty_state_shares": {"Si": 0.2, "O": 0.68, "Hf": 0.01, "Rb": 0.1, "Mg": 0.01}, "threshold_shift_V": -1.562, "largest_force_left_eV_per_angstrom": 0.055, "dopants": {"Mg": {"effective_coordination_number": 4.23, "oxygen_bond_angstrom": 2.027, "share_of_its_oxygens_on_Si": 0.38, "share_of_its_oxygens_on_Hf": 0.69}, "Rb": {"effective_coordination_number": 5.72, "oxygen_bond_angstrom": 2.949, "share_of_its_oxygens_on_Si": 0.64, "share_of_its_oxygens_on_Hf": 0.41}}, "Si_O_Si_bridges": 44, "oxygens_on_one_Si": 8, "O_O_bonds": 0}, "structure_from_the_learned_potentials": {"cell_angstrom": [10.5, 10.5, 29.0], "elements": "Si Si Si O Si O Si O O O O Si Si Si Si O O Si O Si Si O O Si O Si O O Si O O Si O Si O Si Si O Si Si Si O O O O O O O O Si O O O O Si O O O O O O O O O O O O O O O O O O Hf Hf O O O O O O O O O Hf O O O O O O O O Hf O O O Hf O Hf O O Hf O Hf Hf Hf O O O Hf O O Hf Hf O O Hf O O Hf Hf O O O Hf Hf O O Hf Hf O Hf O O O O Hf Hf O O Hf O O O Rb Rb Mg O O Rb O Mg O Rb Mg O Mg", "tags": "10111100011101110101110110100110100001000111000001010100100100000101011121111211211122212221211122121122112222222211222211212111121121211212122111111111111111", "positions_angstrom": [[4.238, 7.241, 10.473], [4.583, 10.281, 6.332], [5.001, 5.519, 12.535], [0.778, 1.73, 11.303], [0.202, 8.852, 12.127], [8.142, 3.885, 10.357], [7.96, 3.932, 8.717], [3.571, 0.845, 5.574], [2.392, 4.998, 7.836], [4.561, 5.777, 16.089], [6.382, 6.061, 13.204], [7.552, 5.241, 14.056], [2.43, 1.911, 6.091], [1.965, 2.148, 12.467], [4.756, 2.977, 10.802], [2.877, 0.579, 9.931], [4.439, 0.126, 7.934], [3.48, 5.054, 15.078], [9.932, 1.533, 7.59], [7.596, 3.059, 11.688], [9.82, 1.07, 11.38], [5.729, 6.993, 9.833], [4.771, 2.489, 9.112], [2.342, 9.589, 10.199], [5.083, 4.558, 11.181], [3.667, 1.329, 8.736], [3.146, 6.223, 9.894], [2.744, 3.464, 5.662], [8.448, 7.494, 6.888], [0.194, 7.925, 13.36], [1.344, 3.427, 13.199], [3.612, 7.319, 6.619], [4.374, 6.951, 12.045], [7.721, 10.218, 6.15], [0.664, 5.128, 5.97], [2.115, 6.365, 8.667], [6.062, 6.389, 8.357], [6.171, 2.31, 11.37], [2.249, 4.91, 6.211], [8.604, 1.15, 8.444], [9.87, 1.815, 5.986], [3.391, 2.558, 11.563], [1.1, 9.179, 9.186], [9.86, 8.153, 10.832], [9.361, 3.34, 5.649], [0.924, 1.578, 5.521], [7.606, 2.42, 8.259], [9.434, 7.773, 8.166], [8.337, 8.736, 5.848], [10.482, 7.994, 9.347], [4.711, 6.505, 7.497], [2.238, 0.946, 13.472], [7.852, 10.403, 7.763], [9.815, 10.223, 12.292], [9.651, 4.77, 6.392], [9.295, 4.494, 7.965], [0.689, 6.52, 9.368], [6.132, 10.405, 5.805], [3.072, 6.178, 5.562], [7.629, 3.937, 13.023], [4.128, 8.732, 6.032], [7.008, 7.414, 7.582], [8.808, 6.131, 6.058], [6.715, 4.896, 8.347], [2.352, 7.602, 7.628], [1.695, 9.273, 11.634], [8.712, 0.802, 5.407], [3.721, 8.72, 10.123], [2.51, 1.845, 7.718], [9.119, 0.774, 9.924], [4.199, 4.697, 13.632], [8.693, 1.957, 12.124], [8.644, 1.724, 23.52], [3.37, 7.141, 19.384], [8.404, 10.387, 19.39], [0.765, 1.586, 15.962], [2.447, 6.302, 14.804], [8.614, 3.475, 21.565], [1.871, 10.293, 17.791], [10.091, 3.304, 17.952], [0.96, 8.71, 23.593], [3.384, 9.388, 15.275], [7.338, 1.659, 19.916], [1.879, 4.672, 19.05], [4.768, 5.213, 22.05], [8.648, 8.717, 23.529], [8.611, 10.464, 21.573], [0.959, 8.448, 16.064], [5.888, 3.466, 21.753], [3.398, 1.717, 23.532], [8.617, 6.975, 21.564], [4.751, 3.371, 17.884], [0.644, 6.969, 21.764], [3.393, 3.541, 19.442], [4.318, 7.787, 17.716], [9.494, 5.161, 19.798], [3.4, 8.708, 23.52], [7.358, 6.966, 23.146], [4.564, 1.745, 20.011], [10.024, 5.221, 22.051], [7.286, 3.283, 17.919], [6.988, 6.076, 18.394], [7.353, 3.47, 23.146], [3.365, 6.946, 21.572], [8.398, 7.044, 19.431], [3.176, 10.485, 19.391], [10.024, 8.716, 22.063], [3.359, 10.47, 21.575], [3.36, 3.457, 21.566], [3.398, 5.204, 23.526], [10.025, 1.718, 22.058], [0.957, 1.719, 23.588], [0.955, 5.219, 23.584], [7.356, 10.468, 23.154], [2.983, 7.762, 16.14], [9.728, 7.033, 17.91], [0.636, 3.468, 21.767], [2.109, 10.464, 23.163], [6.209, 8.714, 23.577], [0.638, 10.466, 21.78], [8.678, 3.24, 19.43], [6.046, 4.867, 17.205], [6.203, 5.217, 23.575], [4.575, 0.224, 17.992], [8.645, 5.225, 23.517], [0.368, 5.284, 17.908], [5.936, 1.708, 18.488], [7.112, 0.226, 17.777], [9.866, 1.613, 19.866], [2.108, 6.96, 23.157], [0.607, 8.67, 18.155], [4.536, 8.793, 19.986], [4.768, 1.718, 22.056], [9.778, 8.709, 19.908], [6.206, 1.723, 23.579], [2.161, 1.858, 19.201], [7.269, 8.688, 19.383], [4.776, 8.712, 22.053], [0.605, 1.446, 17.944], [5.883, 10.467, 21.769], [9.811, 10.359, 17.899], [2.108, 3.464, 23.154], [5.89, 6.963, 21.755], [4.41, 5.324, 19.885], [8.862, 6.103, 14.114], [10.497, 5.272, 11.864], [8.471, 2.038, 15.532], [1.672, 10.366, 15.11], [0.329, 5.026, 15.983], [2.96, 3.704, 15.695], [7.354, 8.463, 12.283], [7.017, 4.627, 15.46], [1.17, 3.371, 15.153], [1.875, 6.915, 17.895], [4.446, 1.394, 15.112], [0.148, 6.772, 14.938], [2.017, 8.7, 19.681], [5.691, 9.092, 18.29]]}, "structure_after_r2SCAN": {"cell_angstrom": [10.5, 10.5, 29.0], "elements": "Si Si Si O Si O Si O O O O Si Si Si Si O O Si O Si Si O O Si O Si O O Si O O Si O Si O Si Si O Si Si Si O O O O O O O O Si O O O O Si O O O O O O O O O O O O O O O O O O Hf Hf O O O O O O O O O Hf O O O O O O O O Hf O O O Hf O Hf O O Hf O Hf Hf Hf O O O Hf O O Hf Hf O O Hf O O Hf Hf O O O Hf Hf O O Hf Hf O Hf O O O O Hf Hf O O Hf O O O Rb Rb Mg O O Rb O Mg O Rb Mg O Mg", "tags": "10111100011101110101110110100110100001000111000001010100100100000101011121111211211122212221211122121122112222222211222211212111121121211212122111111111111111", "positions_angstrom": [[4.236, 7.275, 10.442], [4.583, 10.281, 6.332], [4.972, 5.555, 12.449], [0.769, 1.787, 11.234], [0.197, 8.898, 12.082], [8.158, 3.908, 10.345], [7.96, 3.932, 8.717], [3.571, 0.845, 5.574], [2.392, 4.998, 7.836], [4.491, 5.935, 15.922], [6.364, 6.078, 13.082], [7.499, 5.312, 14.01], [2.43, 1.911, 6.091], [1.949, 2.218, 12.401], [4.754, 3.016, 10.776], [2.875, 0.594, 9.929], [4.439, 0.126, 7.934], [3.422, 5.157, 14.94], [9.932, 1.533, 7.59], [7.613, 3.105, 11.686], [9.824, 1.112, 11.36], [5.724, 7.003, 9.818], [4.771, 2.489, 9.112], [2.341, 9.6, 10.165], [5.066, 4.605, 11.092], [3.667, 1.329, 8.736], [3.154, 6.235, 9.876], [2.744, 3.464, 5.662], [8.448, 7.494, 6.888], [0.115, 7.936, 13.278], [1.33, 3.519, 13.086], [3.612, 7.319, 6.619], [4.324, 6.991, 12.013], [7.721, 10.218, 6.15], [0.664, 5.128, 5.97], [2.115, 6.365, 8.667], [6.062, 6.389, 8.357], [6.167, 2.387, 11.395], [2.249, 4.91, 6.211], [8.604, 1.15, 8.444], [9.87, 1.815, 5.986], [3.385, 2.597, 11.513], [1.105, 9.21, 9.135], [9.848, 8.228, 10.788], [9.361, 3.34, 5.649], [0.924, 1.578, 5.521], [7.606, 2.42, 8.259], [9.434, 7.773, 8.166], [8.337, 8.736, 5.848], [10.49, 8.026, 9.328], [4.711, 6.505, 7.497], [2.218, 1.028, 13.414], [7.852, 10.403, 7.763], [9.858, 10.284, 12.287], [9.651, 4.77, 6.392], [9.295, 4.494, 7.965], [0.693, 6.547, 9.366], [6.132, 10.405, 5.805], [3.072, 6.178, 5.562], [7.717, 4.007, 13.001], [4.128, 8.732, 6.032], [7.008, 7.414, 7.582], [8.808, 6.131, 6.058], [6.715, 4.896, 8.347], [2.352, 7.602, 7.628], [1.704, 9.266, 11.597], [8.712, 0.802, 5.407], [3.715, 8.737, 10.046], [2.51, 1.845, 7.718], [9.12, 0.782, 9.916], [4.176, 4.716, 13.533], [8.682, 1.974, 12.105], [8.609, 1.899, 23.328], [3.367, 7.314, 19.205], [8.386, 10.559, 19.202], [0.716, 1.736, 15.82], [2.404, 6.394, 14.608], [8.578, 3.65, 21.374], [1.859, 10.466, 17.573], [10.033, 3.456, 17.772], [0.924, 8.885, 23.402], [3.445, 9.472, 15.12], [7.309, 1.818, 19.738], [1.817, 4.781, 18.877], [4.733, 5.388, 21.858], [8.612, 8.892, 23.338], [8.576, 10.639, 21.382], [0.981, 8.592, 15.899], [5.853, 3.641, 21.562], [3.363, 1.892, 23.34], [8.582, 7.15, 21.372], [4.692, 3.514, 17.705], [0.608, 7.144, 21.573], [3.347, 3.689, 19.27], [4.326, 7.919, 17.534], [9.47, 5.34, 19.598], [3.364, 8.883, 23.328], [7.322, 7.141, 22.954], [4.534, 1.904, 19.817], [9.989, 5.396, 21.859], [7.225, 3.492, 17.795], [6.969, 6.259, 18.225], [7.317, 3.645, 22.954], [3.33, 7.121, 21.38], [8.386, 7.229, 19.242], [3.166, 10.654, 19.196], [9.989, 8.891, 21.871], [3.323, 10.644, 21.383], [3.324, 3.632, 21.374], [3.362, 5.379, 23.334], [9.989, 1.893, 21.866], [0.922, 1.894, 23.396], [0.919, 5.393, 23.392], [7.32, 10.643, 22.962], [2.999, 7.842, 15.958], [9.71, 7.212, 17.7], [0.601, 3.643, 21.576], [2.074, 10.639, 22.972], [6.173, 8.889, 23.386], [0.602, 10.64, 21.588], [8.643, 3.411, 19.257], [5.957, 5.039, 17.116], [6.168, 5.392, 23.384], [4.562, 0.392, 17.794], [8.609, 5.4, 23.325], [0.325, 5.438, 17.762], [5.914, 1.88, 18.314], [7.112, 0.432, 17.568], [9.832, 1.777, 19.675], [2.072, 7.135, 22.965], [0.602, 8.833, 17.979], [4.522, 8.97, 19.785], [4.732, 1.893, 21.864], [9.76, 8.878, 19.716], [6.17, 1.898, 23.387], [2.131, 2.006, 19.032], [7.257, 8.869, 19.161], [4.74, 8.887, 21.862], [0.57, 1.613, 17.796], [5.848, 10.642, 21.578], [9.797, 10.514, 17.714], [2.073, 3.639, 22.963], [5.854, 7.137, 21.563], [4.383, 5.487, 19.657], [8.743, 6.26, 14.14], [10.435, 5.374, 11.878], [8.45, 2.127, 15.449], [1.722, 10.504, 15.12], [0.301, 5.156, 15.844], [2.899, 3.825, 15.595], [7.482, 8.531, 12.823], [6.897, 4.688, 15.367], [1.117, 3.5, 15.033], [1.865, 7.048, 17.736], [4.457, 1.596, 14.932], [0.09, 6.91, 14.904], [2.006, 8.88, 19.482], [5.672, 9.26, 18.083]]}, "run_times": ["melt and quench of 2 cells with the learned potential PET-MAD, 64 runs (158 atoms): 4,064 to 5,571 s each on 4 vCPUs (AMD EPYC).", "r²SCAN relaxation, 126 runs (158 atoms): 115 to 1,168 s each on 16 vCPUs (AMD EPYC, Intel Xeon).", "HSE06 single point, 4 runs (158 atoms): 514 to 966 s each on 16 vCPUs (AMD EPYC, Intel Xeon)."]}